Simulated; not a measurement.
{"formula": "Lu", "space_group": "P6_3/mmc", "property": "sound speeds, the Debye temperature, and rough estimates of the thermal conductivity", "method": {"name": "Christoffel's equation for sound, starting from the crystal as relaxed in LAK", "program": "VASP 6.6.1", "in_general": "The elastic constants, from strained cells in the ground state's own method, give the speeds and the Debye temperature. Cahill's model gives the conductivity of a glass, and Slack's formula a rough one for the crystal, with no scattering calculated and the anharmonicity guessed from Poisson's ratio. In our test on 51 measured crystals, with r²SCAN's elastic constants, Slack's was typically off by a factor of 2.6, either way. The ground state's own program gives the stresses. Our own scripts fit the elastic constants to them, and apply the published formulas."}, "caution": "Some of these results are doubtful; see the notes after them.", "values": {"longitudinal_sound_speed_of_a_polycrystal_in_km/s": null, "shear_sound_speed_of_a_polycrystal_in_km/s": null, "Debye_mean_of_the_sound_speeds_in_km/s": null, "highest_sound_speed_in_any_direction_in_km/s": null, "lowest_sound_speed_in_any_direction_in_km/s": null, "acoustic_impedance_of_a_polycrystal_in_MRayl": null, "Debye_temperature_from_the_elastic_constants_in_K": null, "least_lattice_thermal_conductivity_at_300_K_by_Cahill's_model_in_W/(m_K)": null, "lattice_thermal_conductivity_at_300_K_by_Slack's_formula_in_W/(m_K)": null}, "structure": {"cell": {"a": 3.52, "c": 5.695}, "sites": [["Lu", "2c", "1/3", "2/3", 0.25]], "relaxed_in": "LAK", "starting_structure": "a measured one from the Crystallography Open Database"}, "notes_on_the_results": {"notes": ["Sound, from the elastic constants by VASP's LAK: not settled. A strained cell lies 0.8 meV per atom lower than it would if its stress were linear in the strain, so the stresses give no reliable elastic constants. That can happen where a strain lets an open shell's orbitals or spins settle into another state, or where the crystal is near an instability."]}, "run_times": {"this_calculation": ["The learned potential PET-OMat, finite-difference Hessian to precondition DFT's relaxation, 5 runs (2 atoms): 1 to 9 s each on 4 vCPUs (Intel Xeon), summing to 20 s.", "VASP, LAK relaxation in a fixed cell for the elastic constants, 3 runs (2 atoms, 7,935 k-points, spin-polarised, 1 step): 8.4 to 9.9 min each on 16 vCPUs (Intel Xeon), summing to 28 min.", "VASP, LAK relaxation in a fixed cell for the elastic constants, 2 runs (2 atoms, 7,935 k-points, spin-polarised): 82 min (3 steps) and 1.7 h (5 steps) on 32 vCPUs (Intel Xeon).", "Together these used 105 vCPU-hours."]}}